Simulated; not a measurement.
{"formula": "MgCd3Te4", "space_group": "I-42m", "property": "lattice thermal conductivity", "of": {"temperature_K": 600}, "method": {"name": "the phonons' Boltzmann equation with three-phonon, four-phonon and isotope scattering, and wave-like tunnelling between branches, on forces from r²SCAN+rVV10", "program": "The DFT code, phono3py 4.13 and FourPhonon 1.3, with our own scripts for the force constants", "known_error": "In our tests near 300 K, some in PBEsol, crystals that were too anharmonic for this method or had imaginary modes came out at 0.3 to 4 times the measured value."}, "notes": ["Mg and Cd are ordered here on sites with like surroundings, over which a real sample may mix them at random. The conductivity is the ordered model's. Scattering by disorder is left out, so the disordered alloy's may be several times lower, above all where it mixes unlike masses.", "Wavevectors q are in the reciprocal axes of the conventional cell.", "The values leave out spin–orbit coupling.", "The remaining notes are on the crystal's structure and ground state.", "The gap in r²SCAN+rVV10 is typically 20 to 30% too narrow, by our tests.", "With spin–orbit coupling a gap in r²SCAN+rVV10 is usually too narrow, so it needn't be nearer the real one than the gap without."], "caution": "Some of these results are doubtful; see the notes after them.", "values": {"conductivity_W_per_m_K": null}, "structure": {"cell": {"a": 6.497, "c": 12.993}, "sites": [["Mg", "2a", 0, 0, 0], ["Cd", "2b", 0, 0, 0.5], ["Cd", "4d", 0, 0.5, 0.25], ["Te", "8i", 0.2472, 0.2472, 0.1237]], "relaxed_in": "r²SCAN+rVV10", "starting_structure": "a calculated one from the Alexandria database"}, "ground_state": {"method": "r²SCAN+rVV10", "program": "dft", "energy_above_hull_meV_per_atom": 2, "magnetic_order": "none"}, "notes_on_the_results": {"notes": ["The conductivity isn't settled, since in displacements as large as thermal motion's at 600 K the cubic forces are 33.8% of the harmonic ones, and we trust force constants of the lattice at rest only up to 30%. Its phonons' widths are on average 5.2% of their frequencies. The fitted force constants give no imaginary phonon.", "The solution itself came to 1.67 W/(m K), as a mean over directions. That and the figures below may be far off, and count as no values. In our tests, crystals that were too anharmonic mostly came out at 0.4 to 0.9 times their measured conductivities, but CuI at 4 times. The force constants were fitted to the forces in 140 randomly displaced supercells, with Born charges found by perturbation theory with r²SCAN.", "By direction, the solution came to 1.69 W/(m K) in the plane of a and b, and 1.64 along c.", "The heat capacity is 1.20 MJ/(m³ K). In displacements as large as classical thermal motion's, the cubic forces are 34% of the harmonic ones. The strongest bonds set that figure, which says little of a loosely held atom. Over all the modes, most of which carry little heat, the phonons' widths are on average 5.2% of their frequencies, and would be 2.4% without four-phonon scattering. Four-phonon collisions make 40% of the scattering of those that carry the heat.", "Half of the heat is carried by phonons below 21 cm⁻¹, and nine tenths below 55, in a spectrum that reaches 263 and whose widest gap runs from 160 to 246. Half is carried by free paths of over 74 nm, in modes that hold 0.56% of the heat capacity. Half is carried by phonons that are faster than 1.6 km/s, and half by those that live longer than 40 ps. These medians follow whichever modes still carry the heat, so more scattering can raise them.", "By frequency, in steps of 10 cm⁻¹ from zero, the shares of the heat are 17, 29, 31, 8, 4, 3, 2, 2 and 1%, with 4% above 90. By branch, counted from the lowest at each wavevector, the first 6 carry 31, 31, 20, 1, 1 and 2%, and the other 18 together 13%.", "These are the 8 modes with the largest shares of the heat on this mesh of 1,210 wavevectors, each with its number of equivalent wavevectors, its frequency, speed and lifetime, and their joint share: branch 3 at q = (1/11, 0, 0), ×4, 15 cm⁻¹, 3.1 km/s, 92 ps, 5.1%; branch 1 at q = (1/11, 0, 0), ×4, 8 cm⁻¹, 1.7 km/s, 300 ps, 4.9%; branch 2 at q = (1/11, 0, 0), ×4, 9 cm⁻¹, 1.7 km/s, 280 ps, 4.7%; branch 3 at q = (1/11, 0, 1/5), ×8, 23 cm⁻¹, 3.2 km/s, 34 ps, 3.7%; branch 3 at q = (1/11, 1/11, 0), ×4, 22 cm⁻¹, 3.2 km/s, 68 ps, 3.5%; branch 3 at q = (0, 0, 1/5), ×2, 16 cm⁻¹, 3.1 km/s, 97 ps, 3.0%; branch 2 at q = (1/11, 0, 1/5), ×8, 14 cm⁻¹, 1.9 km/s, 72 ps, 2.6%; branch 1 at q = (0, 0, 1/5), ×2, 9 cm⁻¹, 1.8 km/s, 230 ps, 2.3%. The modes nearest Γ also stand for the longer waves that the mesh misses, so their shares, and those of the lowest frequencies, depend on the mesh. The four-phonon rates are sampled at random, so the lifetime and share of a mode that is scattered mostly that way can be far off.", "It would be 84% higher without four-phonon scattering, the same with one isotope of each element, and the same by relaxation times, which treat every collision as resisting the flow. The rise without four-phonon scattering is more than those collisions' share suggests, partly since it rests on modes with little other scattering, which are sampled coarsely. Tunnelling between modes gives 7% of it, or 0.11 W/(m K), which is left out of the shares of the heat above. Tunnelling isn't calculated again for any figure in grains, with one isotope or without four-phonon scattering. Our own correction for the longest sound waves, which phono3py's mesh samples poorly, gives 14% of the conductivity. In grains of 100 nm, whose walls scatter every phonon, it is 0.99 W/(m K), or 59% as much.", "At 600 K its phonons are strongly damped. Heat then also shifts their frequencies, which is left out, and can change the value by a third or more.", "A separate calculation of its harmonic spectrum, by frozen waves, found no imaginary mode at its own wavevectors."]}, "run_times": {"this_property": ["Drawing of randomly displaced supercells: 1 s on 4 vCPUs (AMD EPYC).", "r²SCAN+rVV10 single point, 110 runs: from 7 s (40 atoms, 4 k-points) to 22 s (32 atoms, 12 k-points) on 16 vCPUs (AMD EPYC), summing to 25 min.", "r²SCAN+rVV10 single point, 34 runs: from 15 s (24 atoms, 6 k-points) to 28 s (32 atoms, 4 k-points) on 4 vCPUs (AMD EPYC), summing to 12 min.", "r²SCAN DFPT permittivity and Born charges with their ground state (8 atoms, 75 k-points, 7×7×7 k-mesh for the density and further k-points of its own for the field's response): 45 s on 16 vCPUs (AMD EPYC).", "phono3py and FourPhonon, phonon Boltzmann transport with three-phonon scattering and randomly sampled four-phonon processes, after a fit of force constants to given forces (8 atoms, 1,210 three-phonon q-points): 3.2 min on 16 vCPUs (AMD EPYC).", "Together these used 8.5 vCPU-hours."]}}